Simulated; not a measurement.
{"formula": "Cu3CoF8", "space_group": "P1", "property": "altermagnetism and spin splitting", "method": {"name": "r²SCAN+U (U = 3 eV on Cu and 2.3 eV on Co)", "program": "dft", "known_error": "Its classing of a given order agreed with a second analysis for all 137 antiferromagnets in our tests, so it is as sure as the calculated order and structure."}, "notes": ["These values belong to the calculated collinear order, which may well not be the real one, and another order would have others.", "The remaining notes are on the crystal's structure and ground state.", "In our tests on five chlorides and bromides, the gap in r²SCAN with a U was up to 1.5 eV too narrow. We have tested no fluoride, whose gap may be several eV too narrow.", "r²SCAN+U can choose the wrong magnetic order, or give one to a crystal that really has none.", "Where Cu is beyond divalent, the gap and the moments can be false: r²SCAN with a U gave both to LaCuO₃, whose films are paramagnetic metals (Wang et al., arXiv:2504.07369, 2025).", "With a U, an order of the d orbitals can distort a crystal far more than it really does."], "caution": "The crystal's structure or ground state is in some doubt; see the notes after the results.", "structure": {"cell": {"a": 3.958, "b": 6.569, "c": 6.639, "alpha": 107.49, "beta": 104.08, "gamma": 90.36}, "sites": [["Cu", "1a", 0, 0, 0], ["Cu", "1a", 0.0695, 0.5926, 0.1876], ["Cu", "1a", 0.7242, 0.5887, 0.5873], ["Co", "1a", 0.6605, 0.9955, 0.3952], ["F", "1a", 0.015, 0.2852, 0.0268], ["F", "1a", 0.135, 0.9567, 0.3432], ["F", "1a", 0.1874, 0.5698, 0.4784], ["F", "1a", 0.5249, 0.0104, 0.0771], ["F", "1a", 0.5966, 0.6592, 0.247], ["F", "1a", 0.7065, 0.302, 0.5455], ["F", "1a", 0.7493, 0.8909, 0.6607], ["F", "1a", 0.9687, 0.6862, 0.9328]], "relaxed_in": "r²SCAN+U (U = 3 eV on Cu and 2.3 eV on Co)", "starting_structure": "a calculated one from the Alexandria database"}, "values": {"is_altermagnet": false, "largest_spin_moment_within_a_sphere_μB": 2.59}, "ground_state": {"method": "r²SCAN+U", "program": "dft", "energy_above_hull_meV_per_atom": 84, "magnetic_order": "antiferromagnetic"}, "notes_on_the_results": {"notes": ["In the calculated order, spins are opposed in all of the Cu1–Cu3 pairs at 3.17 Å and in half of the Co–Cu1 pairs at 3.23 Å. An element's sites are numbered as they come in the structure. The real crystal's pattern can be another.", "It isn't an altermagnet, since a translation takes one spin's atoms to the other's, which makes the two spins' bands the same at every k-point. None of the orders that were searched is one.", "The remaining notes are on the crystal's structure and ground state.", "The crystal's relaxation began in space group Cm with 12 atoms in the primitive cell, and didn't keep that symmetry."]}}